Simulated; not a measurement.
{"formula": "VAu4", "space_group": "I4/m", "property": "vacancy", "of": {"defect": "Au vacancy", "charge": 0}, "method": {"name": "r²SCAN supercell, relaxed in a fixed cell", "program": "dft", "known_error": "In 25 pure metals the vacancy's energy was 0.3 eV from the measured one on average and up to 1.1 eV off; no alloy or metallic compound was checked, and of magnetic compounds only two oxides, whose O vacancies were 0.3 and 0.9 eV too high."}, "notes": ["It is in an antiferromagnetic supercell of 60 atoms that repeats every 9.3 Å.", "The values leave out spin–orbit coupling.", "The remaining notes are on the crystal's structure and ground state.", "r²SCAN can give a metal moments that are too large, or that the real one lacks, and can choose the wrong order."], "caution": "Some of these results are doubtful; see the notes after them.", "structure": {"cell": {"a": 6.523, "c": 3.997}, "sites": [["V", "2a", 0, 0, 0], ["Au", "8h", 0.2052, 0.3968, 0]], "relaxed_in": "r²SCAN", "starting_structure": "a calculated one from the Materials Project"}, "values": {"formation_energy_with_its_atom_put_in_its_element_eV": 0.86, "the_same_with_no_atom_moved_eV": 1.04, "element_as": "fcc Au (space group Fm-3m)", "change_of_net_moment_muB": 0.1}, "ground_state": {"method": "r²SCAN", "program": "dft", "energy_above_hull_meV_per_atom": 17, "magnetic_order": "antiferromagnetic"}, "notes_on_the_results": {"notes": ["A magnetic order or a slight distortion makes its Au atoms unlike, and this is the cheapest that was calculated.", "Relaxing moves the nearest atoms: 9 Au by 0.07 Å inwards on average; 3 V by 0.02 Å inwards on average.", "A learned potential (PET-OMat) gave DFT its first guesses, and found no other low minimum by pushing the atoms around this vacancy. Also relaxed: another Au, 0.01 eV higher (its largest move is Au's 0.11 Å).", "The crystal lies above a mixture that has elemental Au, so Au's chemical potential in it may be above the element's, which would raise the energy by as much.", "The remaining notes are on the crystal's structure and ground state.", "In its magnetic order, a distortion strains the crystal by up to 0.4% and shifts atoms by up to 0.02 Å, which is averaged out in the structure that is given."]}, "run_times": {"this_property": ["The learned potential PET-OMat, relaxations of a supercell with a vacancy (59 atoms, 2 defect positions): 30 s on 16 vCPUs (AMD EPYC).", "r²SCAN relaxation in a fixed cell, 3 runs (16 k-points, spin-polarised): from 3.0 min (60 atoms, 4 steps) to 4.1 min (59 atoms, 5 steps) on 16 vCPUs (AMD EPYC), summing to 11 min.", "r²SCAN single point, 3 runs (spin-polarised): from 35 s (10 atoms, 900 k-points) to 2.5 min (59 atoms, 16 k-points) on 16 vCPUs (AMD EPYC), summing to 5.6 min.", "r²SCAN single point (10 atoms, 96 k-points, spin-polarised): 20 s on 4 vCPUs (AMD EPYC).", "r²SCAN single point, 2 runs (59 atoms, 150 k-points, spin-polarised): 8.6 to 9.0 min each on 32 vCPUs (AMD EPYC).", "Together these used 14 vCPU-hours.", "Its runs, timed or not, include those on the perfect crystal, but not any shared ones behind its element's energy."]}}